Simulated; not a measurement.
{"formula": "Sr3Sb2", "space_group": "P-3m1", "property": "orbital make-up of the electronic states", "method": {"name": "r²SCAN+rVV10, with Löwdin's projections of the states", "program": "our DFT code", "known_error": "In our tests on 61 crystals, our DFT code and VASP agreed within 0.05 eV on a centre and 1 point on a share nine times in ten, but another choice of orbitals often changes a share by 10 to 60% of itself, and typically moves a centre by 0.1 eV, or by 0.3 for an early metal's d and 0.7 for a metal's p."}, "notes": ["Our DFT code projects the states on free atoms' orbitals, made orthogonal by Löwdin's method, and our own script averages over energy, so counts and shares are approximate.", "A shell's centre is the mean energy of the middle 80% of its filled states, over all its element's atoms, and its marks are the means around their 10% and 90% points. Its count includes its share of the bonds, so a formally empty shell has one too.", "Energies are from the valence-band top, and states are counted down to −17 eV. A shell may have gaps between its marks, so its centre is a mean and needn't be a level. Weight in a distant band can pull a mark far out, and the centre too.", "The shares of the highest filled and the lowest empty state are means over any states that are degenerate with them. Those within 0.3 eV can differ, since a flatter band nearby can outweigh that state.", "The rest of the states lies in shells that aren't named, such as most elements' outer s, or in no orbital, as between the atoms. Most metals' empty p shells aren't projected on, so their neighbours' counts and shares take in part of that weight.", "The empty d shell of Sr is projected on for the shares, and not for the counts.", "The d shell of Sr is wide enough to take in part of the neighbours' states, so its weight in the filled states can be too high.", "These states are calculated without spin–orbit coupling, which would split Sb 5p.", "The remaining notes are on the crystal's structure and ground state.", "Without spin–orbit coupling, a narrow gap in r²SCAN+rVV10 of a compound of Sb, Te, Hg or Tl can be too wide as well as too narrow."], "caution": "The crystal's structure or ground state is in some doubt; see the notes after the results.", "structure": {"cell": {"a": 5.556, "c": 7.134}, "sites": [["Sr", "1a", 0, 0, 0], ["Sr", "2d", "1/3", "2/3", 0.3134], ["Sb", "2d", "1/3", "2/3", 0.7862]], "relaxed_in": "r²SCAN+rVV10", "starting_structure": "a calculated one from the Alexandria database"}, "values": {"filled_shells": {"Sb 5s": {"electrons_per_atom": 1.8, "centre_eV": -8.45, "lower_mark_eV": -8.8, "upper_mark_eV": -8.0}, "Sb 5p": {"electrons_per_atom": 5.0, "centre_eV": -1.59, "lower_mark_eV": -2.6, "upper_mark_eV": -0.8}}, "shares_within_0.3_eV_of_the_valence_band_top_percent": {"Sb 5p": 78, "Sr 4d": 15, "Sb 5s": 3, "the rest": 3}, "shares_within_0.3_eV_of_the_conduction_band_bottom_percent": {"Sr 4d": 92, "Sb 5p": 5, "the rest": 3}, "shares_of_the_highest_filled_state_percent": {"Sb 5p": 86, "Sr 4d": 7, "Sb 5s": 4, "the rest": 3}, "shares_of_the_lowest_empty_state_percent": {"Sr 4d": 96, "Sb 5p": 1, "the rest": 2}}, "ground_state": {"method": "r²SCAN+rVV10", "program": "our DFT code", "energy_above_hull_meV_per_atom": 26, "magnetic_order": "none"}, "notes_on_the_results": {"notes": ["The remaining notes are on the crystal's structure and ground state.", "The crystal lies 26 meV per atom above another structure of this formula, one built by analogy with a form of Ca₂CdSb₂, in space group Pnma."]}, "run_times": {"this_property": ["Our DFT code, r²SCAN+rVV10 single point with density of states, 2 runs (5 atoms, 144 k-points, 1,152-point k-mesh for the density of states): 9 s each on 16 vCPUs (AMD EPYC).", "Of these, the runs added for the analysis of the shells (methods run: r²SCAN+rVV10) used 2.4 vCPU-minutes.", "Of these, the runs added for the analysis of the band edges (methods run: r²SCAN+rVV10) used 2.4 vCPU-minutes.", "A calculation may also rest on runs that weren't added for it."]}}